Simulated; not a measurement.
{"formula": "Ir3Si", "space_group": "I4/mcm", "property": "vacancy", "of": {"defect": "Si vacancy", "charge": 0}, "method": {"name": "r²SCAN supercell, relaxed in a fixed cell", "program": "dft", "known_error": "In 25 pure metals the vacancy's energy was 0.3 eV from the measured one on average and up to 1.1 eV off; no alloy or metallic compound was checked, and of magnetic compounds only two oxides, whose O vacancies were 0.3 and 0.9 eV too high."}, "notes": ["It is in a supercell of 64 atoms that repeats every 10.5 Å.", "In the compound the chemical potential of Si is at most its element's, and wherever it is lower, the vacancy costs less by as much.", "The values leave out spin–orbit coupling."], "values": {"formation_energy_with_its_atom_put_in_its_element_eV": 4.05, "the_same_with_no_atom_moved_eV": 4.27, "element_as": "Si (space group Fd-3m)", "change_of_net_moment_muB": 0.0}, "structure": {"cell": {"a": 5.244, "c": 7.978}, "sites": [["Ir", "4a", 0, 0, 0.25], ["Ir", "8h", 0.184, 0.684, 0], ["Si", "4b", 0, 0.5, 0.25]], "relaxed_in": "r²SCAN", "starting_structure": "a calculated one from the Materials Project"}, "ground_state": {"method": "r²SCAN", "program": "dft", "energy_above_hull_meV_per_atom": 29, "magnetic_order": "none"}, "notes_on_the_results": {"notes": ["Relaxing moves the nearest atoms: 8 Ir by 0.02 Å inwards on average.", "A learned potential (PET-OMat) gave DFT its first guess, and found no other low minimum by pushing the atoms around this vacancy."]}, "run_times": {"this_property": ["The learned potential PET-OMat, relaxations of a supercell with a vacancy (63 atoms, 1 defect position): 24 s on 16 vCPUs (Intel Xeon).", "r²SCAN relaxation in a fixed cell, 2 runs (16 k-points, 4 steps): 32 s (63 atoms) and 33 s (64 atoms) on 16 vCPUs (AMD EPYC).", "r²SCAN single point, 3 runs (63 atoms): from 33 s (16 k-points, spin-polarised) to 2.5 min (200 k-points) on 16 vCPUs (AMD EPYC), summing to 3.7 min.", "r²SCAN single point, 3 runs: from 5 s (8 atoms, 128 k-points) to 62 s (63 atoms, 16 k-points) on 4 vCPUs (AMD EPYC), summing to 83 s.", "Together these used 88 vCPU-minutes.", "Its runs, timed or not, include those on the perfect crystal, but not any shared ones behind its element's energy."]}}